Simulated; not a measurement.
{"formula": "Tl2(HF2)F", "space_group": "Immm", "property": "orbital make-up of the electronic states", "method": {"name": "r²SCAN+rVV10, with Löwdin's projections of the states", "program": "our DFT code", "known_error": "In our tests on 61 crystals, our DFT code and VASP agreed within 0.05 eV on a centre and 1 point on a share nine times in ten, but another choice of orbitals often changes a share by 10 to 60% of itself, and typically moves a centre by 0.1 eV, or by 0.3 for an early metal's d and 0.7 for a metal's p."}, "notes": ["Our DFT code projects the states on free atoms' orbitals, made orthogonal by Löwdin's method, and our own script averages over energy, so counts and shares are approximate.", "A shell's centre is the mean energy of the middle 80% of its filled states, over all its element's atoms, and its marks are the means around their 10% and 90% points. Its count includes its share of the bonds, so a formally empty shell has one too.", "What a shell has below the lowest energy that is counted, as in the 2s bands of N, O and F, is left out, so its count can be short.", "Energies are from the valence-band top, and states are counted down to −12 eV, or −17 for Tl 6s. A shell may have gaps between its marks, so its centre is a mean and needn't be a level. Weight in a distant band can pull a mark far out, and the centre too.", "The shares of the highest filled and the lowest empty state are means over any states that are degenerate with them. Those within 0.3 eV can differ, since a flatter band nearby can outweigh that state.", "The rest of the states lies in shells that aren't named, such as most elements' outer s, or in no orbital, as between the atoms.", "These states are calculated without spin–orbit coupling, which would split Tl 6p.", "The remaining notes are on the crystal's structure and ground state.", "Without spin–orbit coupling, the gap in r²SCAN+rVV10 of a halide of Tl or Pb is typically about 10% too narrow.", "With spin–orbit coupling a gap in r²SCAN+rVV10 is usually too narrow, so it needn't be nearer the real one than the gap without."], "values": {"filled_shells": {"Tl 6s": {"electrons_per_atom": 1.8, "centre_eV": -2.7, "lower_mark_eV": -5.1, "upper_mark_eV": -0.4}, "Tl 6p": {"electrons_per_atom": 0.5, "centre_eV": -3.33, "lower_mark_eV": -5.3, "upper_mark_eV": -1.1}, "H 1s": {"electrons_per_atom": 0.3, "centre_eV": -7.47, "lower_mark_eV": -7.7, "upper_mark_eV": -7.0}, "F 2p": {"electrons_per_atom": 5.6, "centre_eV": -3.46, "lower_mark_eV": -6.2, "upper_mark_eV": -2.0}}, "shares_within_0.3_eV_of_the_valence_band_top_percent": {"Tl 6s": 59, "F 2p": 38, "Tl 6p": 2, "the rest": 1}, "shares_within_0.3_eV_of_the_conduction_band_bottom_percent": {"Tl 6p": 84, "F 2p": 5, "Tl 6s": 1, "H 1s": 1, "the rest": 9}, "shares_of_the_highest_filled_state_percent": {"Tl 6s": 63, "F 2p": 36, "the rest": 1}, "shares_of_the_lowest_empty_state_percent": {"Tl 6p": 86, "F 2p": 3, "H 1s": 1, "the rest": 10}}, "structure": {"cell": {"a": 4.251, "b": 7.337, "c": 13.845}, "sites": [["Tl", "4g", 0, 0.2345, 0], ["Tl", "4i", 0, 0, 0.2792], ["H", "4j", 0.5, 0, 0.1327], ["F", "4j", 0.5, 0, 0.3868], ["F", "8l", 0, 0.3447, 0.3662]], "relaxed_in": "r²SCAN+rVV10", "starting_structure": "a calculated one from the Alexandria database"}, "ground_state": {"method": "r²SCAN+rVV10", "program": "our DFT code", "energy_above_hull_meV_per_atom": 30, "magnetic_order": "none"}, "notes_on_the_results": {"notes": ["The remaining notes are on the crystal's structure and ground state.", "The crystal's relaxation began in space group C2/m with 12 atoms in the primitive cell, and ended within 0.03 Å of the higher symmetry of space group Immm."]}, "run_times": {"this_property": ["Our DFT code, r²SCAN+rVV10 single point with density of states (12 atoms, 6×6×6 k-mesh, 14×14×14 k-mesh for the density of states): 66 s on 16 vCPUs (Intel Xeon)."]}}